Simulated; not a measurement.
{"reaction": "Sn(NEtMe)2 → SnH(NEtMe) + MeN=CHMe", "what": "β-Hydride elimination from NEtMe in bis(ethylmethylamido)tin, in the gas", "ligands": {"NEtMe": "ethylmethylamido"}, "about": "Each species is calculated as one uncharged molecule in vacuum, in its lowest form found, whatever its form in a real solid, liquid or vapour. Molecules are chosen to fill series, and some have never been made.", "series": ["β-Hydride elimination from NEtMe in M(NEtMe)2, in the gas", "β-Hydride elimination from X in SnX2, in the gas"], "method": {"program": "The DFT code, in Gaussian basis sets, with all electrons and scalar relativity (X2C).", "structures": "Shapes, conformers and spins were searched with the learned potential OrbMol-v2. The lowest few of each spin were then relaxed in PBE0-D3(BJ), which also gave the harmonic vibrations. That used x2c-TZVPPall on C and H, and the energies' basis on other atoms.", "energies": "Single points on those structures, each with a search for lower electronic states, in x2c-TZVPPall (quadruple zeta from K on) with added diffuse functions, and with no counterpoise correction. Open shells are unrestricted, and so is a singlet where that lowers it. Each species has the spin that is lowest in ωB97M-V, which is the main method. ωB97M(2) is a double hybrid.", "CCSD(T)": "On restricted Hartree–Fock orbitals, in x2c-TZVPPall, plus MP2's change on going to x2c-QZVPPall with added diffuse functions. Hf to Hg instead have cc-pwCVTZ-PP and cc-pwCVQZ-PP, with core potentials. The valence is correlated, with any shells just under it, and the rest is frozen. It isn't extrapolated to a complete basis.", "thermal_terms": "An ideal gas at 1 bar, of rigid rotors with PBE0-D3(BJ)'s unscaled harmonic vibrations. The entropy of modes under about 100 cm⁻¹ is damped by Grimme's formula. Only one conformer counts, so entropies and free energies of floppy molecules are rough. All the methods share these terms, and the spin–orbit shift.", "charges_and_bond_orders": "Intrinsic charges and spin populations come from the DFT code's own form of intrinsic atomic orbitals, and bond orders are Wiberg–Mayer indices in similar orbitals.", "spin_orbit_coupling": "Its shift is that of self-consistent two-component PBE0, in a triple-zeta basis with spin–orbit core potentials on heavy atoms. A light degenerate radical has its first-order lowering instead, and a free F, Cl or Br atom has its hydride's shift plus that lowering (an atom's from the DFT code's built-in PBE atom)."}, "check_against_measurements": "This kind of step is unchecked, as the check had no such case. On 16 measured enthalpies of reductive elimination (of H2, CH4, SiH4 or a halogen, mostly from groups 13 and 14), ωB97M-V is off by a mean of 11 kJ/mol (3.7%), and passes the marks that were set beforehand.", "check_of_the_search": "Of 139 random reactions that were searched again, with 2.5 times the effort and other random starts, 0 of 263 species and 2 of 32 saddles came out over 4 kJ/mol lower. The largest fall in a barrier was 41 kJ/mol (13%). The reaction enthalpies moved by a mean of 0.1 kJ/mol (0.04%). That leaves out 1 whose repeat hadn't ended.", "products_less_reactants": {"enthalpy_at_298_K_kJ_per_mol": {"ωB97M-V": 107.2, "PBE0-D3(BJ)": 114.3, "r²SCAN-D4": 111.8, "ωB97M(2)": 112.3, "CCSD(T)": 109.6}, "agreement": "The 5 values agree on its sign. They span 7 kJ/mol, or 7% of ωB97M-V's.", "its_parts_kJ_per_mol": {"ωB97M-V electronic energy": 126.9, "spin–orbit shift": -0.4, "PBE0-D3(BJ) zero-point energy": -20.0, "heating to 298 K": 0.8}, "PBE0-D3(BJ)_entropy_at_298_K_J_per_mol_K": 187, "ωB97M-V_Gibbs_energy_at_1_bar_kJ_per_mol": {"298 K": 52, "500 K": 11, "700 K": -29}, "D3(BJ)_dispersion's_part_of_PBE0's_value_kJ_per_mol": 16.3}, "barrier": {"path": "One step, in the reactant's spin, in which a hydrogen moves from the ligand's β carbon to the centre, through a four-membered ring. No other mechanism was searched, and one may be faster.", "search": "It's the lowest found in 32 tries with the learned potential OrbMol-v2, refined in PBE0-D3(BJ). Only the potential's own saddle, which lies close by, was followed downhill to both sides.", "check_against_measurements": "This reaction counts as unchecked, as the check had too few cases like it. A check on 9 measured activation energies (of β-hydride elimination from alkyls of B, Al and Ga, and of the decay of SiH4, Si2H6 and GeH4) missed its marks, as only 5 gave a saddle in PBE0. With ωB97M-V added for such saddles, 9 of the same cases give one, and ωB97M-V is off by a mean of 10 kJ/mol (6.3%), and most on Si2H6, whose saddle lies under its products. Its changes between like molecules are 83% off, and too few are clear for a verdict.", "from_the_separate_reactants_to_the_saddle_without_tunnelling": {"enthalpy_at_298_K_kJ_per_mol": {"ωB97M-V": 130.6, "PBE0-D3(BJ)": 127.3, "r²SCAN-D4": 118.7, "ωB97M(2)": 135.8, "CCSD(T)": 134.0}, "agreement": "The 5 values agree on its sign. They span 17 kJ/mol, or 13% of ωB97M-V's.", "its_parts_kJ_per_mol": {"ωB97M-V electronic energy": 148.6, "spin–orbit shift": 0.1, "PBE0-D3(BJ) zero-point energy": -17.8, "heating to 298 K": -0.3}, "PBE0-D3(BJ)_entropy_at_298_K_J_per_mol_K": 3, "ωB97M-V_Gibbs_energy_at_1_bar_kJ_per_mol": {"298 K": 130, "500 K": 129, "700 K": 128}, "D3(BJ)_dispersion's_part_of_PBE0's_value_kJ_per_mol": -0.7}, "saddle_in_PBE0-D3(BJ)": {"imaginary_wavenumber_cm⁻¹": 757, "breaking": [{"bond": "C–H", "length_Å": 1.682, "order": 0.28}, {"bond": "Sn–N", "length_Å": 2.295, "order": 0.51}], "forming": [{"bond": "Sn–H", "length_Å": 1.902, "order": 0.57}], "moving_hydrogen's_intrinsic_charge_e": -0.14, "centre's_intrinsic_charge_e": 0.63, "atoms_Å": "Sn 0.000 0.000 0.000; C 2.572 1.680 -1.015; C 1.595 2.611 -0.329; N 0.618 1.911 0.463; C -0.249 2.802 1.185; H 3.325 2.246 -1.565; H 3.089 1.050 -0.287; H 2.060 1.038 -1.739; H 1.110 3.244 -1.095; H 2.154 3.305 0.319; H 0.323 3.447 1.868; H -0.968 2.246 1.790; H -0.826 3.476 0.526; C -3.178 0.693 -2.007; C -1.765 1.006 -1.621; N -0.689 0.418 -2.149; C -0.912 -0.805 -2.900; H -3.353 1.054 -3.026; H -3.386 -0.375 -1.992; H -3.877 1.197 -1.342; H -1.839 0.486 -0.023; H -1.590 2.021 -1.270; H -1.487 -0.603 -3.809; H -1.446 -1.586 -2.341; H 0.053 -1.215 -3.198"}}, "rates": {"method": "Transition-state theory for this one path, with no tunnelling or recrossing. It's capped where the step or its reverse would outrun the collisions of hard spheres 5 Å across. It's the forward rate alone, in the high-pressure limit, so a small molecule at a reactor's pressure can be far slower, and a surface far faster. The rates aren't checked against measurements, and an error of 10 kJ/mol changes one 8-fold at 300 °C. The methods share their entropies, whose error can be tenfold too, and isn't in the spread.", "200 °C": {"log10_of_the_rate_per_s": {"ωB97M-V": -1.3, "PBE0-D3(BJ)": -0.9, "r²SCAN-D4": 0.1, "ωB97M(2)": -1.8, "CCSD(T)": -1.6}, "spread_across_methods_in_powers_of_ten": 1.9, "in_ωB97M-V": {"set_by": "the saddle", "ΔH_kJ_per_mol": 131, "log10_of_the_prefactor_of_exp(−ΔH/RT)_per_s": 13.2}}, "300 °C": {"log10_of_the_rate_per_s": {"ωB97M-V": 1.4, "PBE0-D3(BJ)": 1.7, "r²SCAN-D4": 2.4, "ωB97M(2)": 0.9, "CCSD(T)": 1.1}, "spread_across_methods_in_powers_of_ten": 1.6, "in_ωB97M-V": {"set_by": "the saddle", "ΔH_kJ_per_mol": 131, "log10_of_the_prefactor_of_exp(−ΔH/RT)_per_s": 13.3}}, "400 °C": {"log10_of_the_rate_per_s": {"ωB97M-V": 3.2, "PBE0-D3(BJ)": 3.5, "r²SCAN-D4": 4.1, "ωB97M(2)": 2.8, "CCSD(T)": 2.9}, "spread_across_methods_in_powers_of_ten": 1.3, "in_ωB97M-V": {"set_by": "the saddle", "ΔH_kJ_per_mol": 131, "log10_of_the_prefactor_of_exp(−ΔH/RT)_per_s": 13.3}}}, "species": [{"species": "Sn(NEtMe)2", "name": "bis(ethylmethylamido)tin", "formula": "C6H16N2Sn", "spin": "singlet", "spins_tried": ["singlet", "triplet"], "starts_relaxed": {"by the learned potential": 38, "by DFT, until clearly higher": 6}, "in_PBE0-D3(BJ)": {"bonds_to_the_centre": [{"ligand": "NEtMe", "count": 2, "distances_Å": {"Sn–N": 2.044}, "bond_order": 0.98, "relaxed_force_constant_N_per_m": 270, "ligand's_intrinsic_charge_e": -0.33}], "angles_degrees": {"N–Sn–N": [99]}, "centre's_charge_e": {"intrinsic": 0.66, "Bader": 1.08}, "dipole_moment_D": 0.39, "highest_filled_level_eV": -5.7, "orbital_gap_eV": 4.24, "zero_point_energy_kJ_per_mol": 577.5, "entropy_at_298_K_J_per_mol_K": 473, "strongest_harmonic_infrared_bands_[cm⁻¹,km/mol]": [[1020, 162], [1233, 102], [2965, 200], [2974, 206], [3121, 155]], "atoms_Å": "Sn 0.000 0.000 0.000; C -3.721 -1.250 0.982; C -2.631 -0.287 1.433; N -1.292 -0.824 1.352; C -1.004 -1.822 2.349; H -3.561 -1.549 -0.055; H -3.734 -2.153 1.596; H -4.706 -0.783 1.059; H -2.841 0.033 2.466; H -2.685 0.618 0.814; H 0.065 -2.028 2.388; H -1.311 -1.470 3.344; H -1.518 -2.778 2.175; C 3.764 -1.430 0.394; C 2.656 -1.265 -0.637; N 1.331 -1.545 -0.134; C 1.081 -2.944 0.100; H 3.808 -2.453 0.771; H 3.597 -0.764 1.243; H 4.737 -1.196 -0.044; H 2.678 -0.235 -1.014; H 2.871 -1.914 -1.501; H 1.392 -3.540 -0.770; H 0.018 -3.123 0.258; H 1.617 -3.345 0.972"}}, {"species": "SnH(NEtMe)", "name": "(ethylmethylamido)hydridotin", "formula": "C3H9NSn", "spin": "singlet", "spins_tried": ["singlet", "triplet"], "starts_relaxed": {"by the learned potential": 38, "by DFT, until clearly higher": 6}, "in_PBE0-D3(BJ)": {"bonds_to_the_centre": [{"ligand": "H", "count": 1, "distances_Å": {"Sn–H": 1.783}, "bond_order": 0.95, "relaxed_force_constant_N_per_m": 167, "ligand's_intrinsic_charge_e": -0.19}, {"ligand": "NEtMe", "count": 1, "distances_Å": {"Sn–N": 2.025}, "bond_order": 1.14, "relaxed_force_constant_N_per_m": 299, "ligand's_intrinsic_charge_e": -0.24}], "angles_degrees": {"H–Sn–N": [92]}, "centre's_charge_e": {"intrinsic": 0.43, "Bader": 0.92}, "dipole_moment_D": 1.09, "highest_filled_level_eV": -6.38, "orbital_gap_eV": 4.41, "zero_point_energy_kJ_per_mol": 304.6, "entropy_at_298_K_J_per_mol_K": 366, "strongest_harmonic_infrared_bands_[cm⁻¹,km/mol]": [[638, 47], [1034, 76], [1686, 462], [2986, 163], [3127, 55]], "atoms_Å": "Sn 0.000 0.000 0.000; H -1.345 -1.095 0.413; C 2.937 -1.730 -2.164; C 2.622 -1.308 -0.737; N 1.254 -1.555 -0.328; C 0.935 -2.957 -0.194; H 2.285 -1.209 -2.868; H 2.806 -2.803 -2.310; H 3.973 -1.488 -2.411; H 3.306 -1.826 -0.049; H 2.827 -0.238 -0.631; H 0.993 -3.491 -1.150; H -0.076 -3.075 0.192; H 1.631 -3.452 0.497"}}, {"species": "MeN=CHMe", "name": "N-methylethanimine", "formula": "C3H7N", "smiles": "CC=NC", "spin": "singlet"}], "run_times": ["search over shapes, conformers and spins, with the learned potential OrbMol-v2, 3 runs (11 to 25 atoms): 27 to 171 s each on 4 vCPUs (AMD EPYC).", "PBE0-D3(BJ) relaxations and vibrations, in the DFT code (25 atoms): 888 s on 8 vCPUs (AMD EPYC).", "single points in four functionals, with PBE0's charges and bond orders, in the DFT code, 2 runs (25 atoms): 252 to 262 s each on 8 vCPUs (AMD EPYC).", "PBE0-D3(BJ) relaxations and vibrations, in the DFT code, 2 runs (11 to 14 atoms): 15 to 688 s each on 4 vCPUs (AMD EPYC).", "single points in four functionals, with PBE0's charges and bond orders, in the DFT code, 2 runs (11 to 14 atoms): 34 to 198 s each on 4 vCPUs (AMD EPYC).", "PBE0 single points without and with spin–orbit coupling, in the DFT code, 2 runs (25 atoms): 22 to 25 s each on 8 vCPUs (AMD EPYC).", "CCSD(T) in a triple-zeta basis, and MP2 in a quadruple-zeta one, in the DFT code, 2 runs (25 atoms): 27 to 28 s each on one H200.", "PBE0 single points without and with spin–orbit coupling, in the DFT code, 2 runs (11 to 14 atoms): 4 to 17 s each on 4 vCPUs (AMD EPYC).", "CCSD(T) in a triple-zeta basis, and MP2 in a quadruple-zeta one, in the DFT code (14 atoms): 67 s on 16 vCPUs (AMD EPYC).", "CCSD(T) in a triple-zeta basis, and MP2 in a quadruple-zeta one, in the DFT code (11 atoms): 12 s on 8 vCPUs (AMD EPYC).", "search for the saddle point, with the learned potential OrbMol-v2 (25 atoms): 877 s on 4 vCPUs (AMD EPYC).", "PBE0-D3(BJ) saddle search and vibrations, in the DFT code (25 atoms): 391 s on 8 vCPUs (AMD EPYC)."]}